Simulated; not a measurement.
{"formula": "HfO2", "space_group": "P4_2/mnm", "property": "point defect", "of": {"defect": "O vacancy"}, "method": {"name": "HSE06 supercell at one k-point, with the atoms held where r²SCAN left them after a search in PBEsol, and corrected for its size", "program": "VASP 6.6.1, with our DFT code for the band gap and the permittivities, and pydefect 0.10.1 for the correction", "known_error": "Seven anion vacancies' levels were 0.5 eV from measured ones on average."}, "notes": ["Charges from +2 to 0 were calculated, in a supercell of 72 atoms whose images lie 9.7 Å apart. There, at one mean-value k-point, away from Γ, VASP relaxed six defect structures with PBEsol, and then, with r²SCAN, the best at each charge that the defect held. A relaxation stops, often at its first step in the second functional, once it is predicted to gain under 4 meV more in the first or 8 meV in the second, and that gain is counted. One that runs out of steps may have up to 50 meV left. The size correction (after Kumagai and Oba) uses a static permittivity of 25 to 29 by axis.", "VASP then ran HSE06 on three of the defect's structures and on the perfect cell, with the atoms held. Those are the states that were stable in r²SCAN or might become so, and the hybrid hasn't tested any other charge. The valence-band top is the perfect cell's highest level, moved by r²SCAN's step from its k-point to the true top, and the gap of 5.6 eV is HSE06's by our DFT code. These values leave out spin–orbit coupling, which hardly changes the ground state's gap.", "The remaining notes are on the crystal's structure and ground state.", "The gap in r²SCAN is typically 20 to 30% too narrow, by our tests."], "caution": "Some of these results are doubtful; see the notes after them.", "structure": {"cell": {"a": 4.838, "c": 3.22}, "sites": [["Hf", "2a", 0, 0, 0], ["O", "4f", 0.3051, 0.3051, 0]], "relaxed_in": "r²SCAN", "starting_structure": "a calculated one from the Materials Project"}, "values": {"host_band_gap_eV": 5.63, "stable_charges": [2, 1, 0], "further_charges_may_be_stable": true, "transition_levels": [{"charges": "+2/+1", "above_valence_band_eV": 3.34, "below_conduction_band_eV": 2.3}, {"charges": "+1/0", "above_valence_band_eV": 4.05, "below_conduction_band_eV": 1.59}]}, "ground_state": {"method": "r²SCAN", "program": "our DFT code", "energy_above_hull_meV_per_atom": 41, "magnetic_order": "none"}, "notes_on_the_results": {"notes": ["As the Fermi level rises through the gap, the defect's charge goes from +2 to +1, then 0. (+2/+1) lies 3.34 eV above the valence-band top and 2.30 eV below the conduction-band bottom. (+1/0) lies 4.05 eV above the valence-band top and 1.59 eV below the conduction-band bottom. No negative state was found to be stable in the gap.", "Counting from the valence-band top, the study from r²SCAN's energies, in the same gap, has (+2/+1) at 3.21 eV; (+1/0) at 3.99 eV.", "At a charge of +2, its 3 nearest Hf (at first 2.09 Å away) move about 0.3 Å outwards. At a charge of +1, with one unpaired electron and 70% of the atoms' spin on three Hf, its 3 nearest Hf (at first 2.09 Å away) move about 0.15 Å outwards. At a charge of 0, its 3 nearest Hf (at first 2.09 Å away) move by under 0.05 Å on average.", "No run was made at a negative charge, since the search stops where PBEsol shows no level of the defect's own for more electrons, so such a state isn't ruled out.", "HSE06 often makes so wide a gap too narrow, by a few tenths of an eV or, in the widest, by over 2 eV, so levels may lie further from one edge or both than is given, and one just inside the true gap may be missed.", "The remaining notes are on the crystal's structure and ground state.", "The crystal lies 41 meV per atom above another structure of this formula, a measured one (COD 1528988) in space group P2_1/c."]}, "run_times": {"this_property": ["Our DFT code, r²SCAN single point (6 atoms, 175 k-points): 6 s on 4 vCPUs (Intel Xeon).", "Our DFT code, HSE06 single point with band energies (6 atoms, 64 k-points, bands at 1 k-point): 12 s on 16 vCPUs (Intel Xeon).", "Our DFT code, r²SCAN single point with band energies (6 atoms, 250 k-points, bands at 4 k-points): 4 s on 4 vCPUs (Intel Xeon).", "Our DFT code, r²SCAN DFPT Γ-point phonons, permittivity and Born charges with their ground state (6 atoms, 175 k-points, further k-points of its own for the field's response): 26 s on 4 vCPUs (Intel Xeon).", "pydefect, finite-size charge corrections, 8 runs: 2 to 3 s each on 4 vCPUs, summing to 17 s.", "Its runs, timed or not, include those on the perfect crystal, and the semilocal search for the defect's structures."]}}